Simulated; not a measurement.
{"formula": "CsZnPO4", "space_group": "Pnma", "property": "orbital make-up of the electronic states", "method": {"name": "r²SCAN, with Löwdin's projections of the states", "program": "our DFT code", "known_error": "In our tests on 61 crystals, our DFT code and VASP agreed within 0.05 eV on a centre and 1 point on a share nine times in ten, but another choice of orbitals often changes a share by 10 to 60% of itself, and typically moves a centre by 0.1 eV, or by 0.3 for an early metal's d and 0.7 for a metal's p."}, "notes": ["Our DFT code projects the states on free atoms' orbitals, made orthogonal by Löwdin's method, and our own script averages over energy, so counts and shares are approximate.", "A shell's centre is the mean energy of the middle 80% of its filled states, over all its element's atoms, and its marks are the means around their 10% and 90% points. Its count includes its share of the bonds, so a formally empty shell has one too.", "What a shell has below the lowest energy that is counted, as in the 2s bands of N, O and F, is left out, so its count can be short.", "In our tests against measurement (in arXiv:1505.05245 and arXiv:2007.11150), r²SCAN put the d states of Zn and Cd 1.6 to 3.2 eV too high.", "Energies are from the valence-band top, and states are counted down to −12 eV, or −17 for Cs 5p and Zn 3d. A shell may have gaps between its marks, so its centre is a mean and needn't be a level. Weight in a distant band can pull a mark far out, and the centre too.", "The shares of the highest filled and the lowest empty state are means over any states that are degenerate with them. Those within 0.3 eV can differ, since a flatter band nearby can outweigh that state.", "The empty d shell of Cs isn't projected on, so the other atoms' shares take in part of that weight.", "These states are calculated without spin–orbit coupling, which would split Cs 5p.", "The remaining notes are on the crystal's structure and ground state.", "The gap in r²SCAN is typically 20 to 30% too narrow, by our tests."], "caution": "Some of these results are doubtful; see the notes after them.", "structure": {"cell": {"a": 8.806, "b": 5.523, "c": 9.723}, "sites": [["Cs", "4c", 0.0046, 0.25, 0.2084], ["Zn", "4c", 0.3231, 0.25, 0.9175], ["P", "4c", 0.2129, 0.25, 0.5775], ["O", "4c", 0.0398, 0.25, 0.5782], ["O", "4c", 0.2764, 0.25, 0.7238], ["O", "8d", 0.2257, 0.5245, 1.0015]], "relaxed_in": "r²SCAN", "starting_structure": "a calculated one from the Materials Project"}, "values": {"filled_shells": {"Cs 5p": {"electrons_per_atom": 6.0, "centre_eV": -6.4, "lower_mark_eV": -6.6, "upper_mark_eV": -5.5}, "Zn 3d": {"electrons_per_atom": 9.9, "centre_eV": -3.86, "lower_mark_eV": -5.8, "upper_mark_eV": -1.7}, "P 3p": {"electrons_per_atom": 1.0, "centre_eV": -4.85, "lower_mark_eV": -6.5, "upper_mark_eV": -2.2}, "O 2p": {"electrons_per_atom": 5.2, "centre_eV": -2.59, "lower_mark_eV": -6.6, "upper_mark_eV": -0.2}}, "shares_within_0.3_eV_of_the_valence_band_top_percent": {"O 2p": 91, "Zn 3d": 7, "the rest": 2}, "shares_within_0.3_eV_of_the_conduction_band_bottom_percent": {"O 2p": 3, "the rest": 97}, "shares_of_the_highest_filled_state_percent": {"O 2p": 88, "Zn 3d": 10, "the rest": 1}, "shares_of_the_lowest_empty_state_percent": {"O 2p": 1, "the rest": 99}}, "ground_state": {"method": "r²SCAN", "program": "our DFT code", "energy_above_hull_meV_per_atom": 15, "magnetic_order": "none"}, "notes_on_the_results": {"notes": ["The highest energy at which Cs 5p holds most of the states is −6.19 eV, with no empty range between that and the next filled states.", "The rest of the states lies in shells that aren't named, such as most elements' outer s, or in no orbital, as between the atoms. At the conduction-band bottom it is so large that the named shells are a poor description. Most metals' empty p shells aren't projected on, so their neighbours' counts and shares take in part of that weight.", "The remaining notes are on the crystal's structure and ground state.", "The crystal lies 15 meV per atom above another structure of this formula, one from the Materials Project in space group P2_1/c."]}, "run_times": {"this_property": ["Our DFT code, r²SCAN single point with density of states (28 atoms, 45 k-points, 420-point k-mesh for the density of states): 49 s on 16 vCPUs (AMD EPYC)."]}}